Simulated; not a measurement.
{"formula": "Sr6Ga2Al", "space_group": "Immm", "property": "Bader charges", "method": {"name": "r²SCAN, with Bader's analysis of the density", "program": "our DFT code", "known_error": "In our tests on over 100 crystals, our DFT code's and VASP's mean charges of an element differed by 0.01 e in the median, and by about 0.3 e at most, in perchlorates, where our DFT code's match a calculation with all the electrons."}, "notes": ["Sites are numbered by element in the order of the structure's list, and are given only where an element's atoms differ by 0.05 e or more.", "A Bader charge is not an oxidation state: in a salt it's usually smaller, and in an alloy it also counts how the atoms share the space.", "Our own script averages the atoms' charges, and gives any maximum of the density on a bond between two like atoms of a non-metal or metalloid to those atoms."], "caution": "Some of these results are doubtful; see the notes after them.", "values": {"mean_charges_e": null}, "structure": {"cell": {"a": 10.678, "b": 11.067, "c": 11.625}, "sites": [["Sr", "8l", 0, 0.3162, 0.2501], ["Sr", "8m", 0.1823, 0, 0.1632], ["Sr", "8n", 0.2738, 0.3248, 0], ["Ga", "4g", 0, 0.181, 0], ["Ga", "4i", 0, 0, 0.3931], ["Al", "2b", 0, 0.5, 0.5], ["Al", "2d", 0.5, 0, 0.5]], "relaxed_in": "r²SCAN", "starting_structure": "a calculated one from the Alexandria database"}, "ground_state": {"method": "r²SCAN", "program": "our DFT code", "energy_above_hull_meV_per_atom": 48, "magnetic_order": "ferrimagnetic"}, "notes_on_the_results": {"notes": ["A run for this analysis departs from the ground state's: a moment differs by 0.26 μB. So one of the two isn't converged, or they are in different states. For that reason its figures, which follow, don't count as the crystal's values.", "Bader charges, in e, as each element's mean: Sr +1.11, Ga −2.12 and Al −2.41.", "Where an element's atoms differ, their charges by site are: Sr1 +1.01, Sr2 +1.13, Sr3 +1.19, Ga1 −2.43, Ga2 −1.81, Al1 −2.67 and Al2 −2.16.", "The atoms' regions have mean volumes, in Å³, of: Sr 28.0, Ga 53.2 and Al 69.2.", "The remaining notes are on the crystal's structure and ground state.", "DFT often gives a metal weak moments that the real one lacks, so this one's may not be real."]}, "run_times": {"this_property": ["Our DFT code, r²SCAN single point with Bader charges, 2 runs (18 atoms, 144 k-points, spin-polarised): 94 s to 4.7 min each on 16 vCPUs."]}}